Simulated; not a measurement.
{"material": "amorphous Ba₃₈B₃₁Si₃₁ oxide", "nominal_atomic_percent": {"B": 12.58, "Ba": 15.42, "O": 59.43, "Si": 12.58}, "how_its_cells_were_made": "The learned potential PET-MAD-S 1.6 cooled 6 melts of about 97 atoms (starting temperature 4000 to 4500 K) at 110 to 120 K/ps, with its pressure corrected to DFT's, to 45% of their starting temperature, and then to 300 K in a few ps. VASP, in r²SCAN+rVV10 without spin, then relaxed each glass's atoms and volume at 0 K. Springs kept the hot anions from pairing. So fast a quench leaves more disorder than a real glass has, and the composition may really crystallise or unmix.", "cell": "Number 2 of 6. One cell's values scatter about the glass's.", "atoms_in_the_cell": {"B": 12, "Ba": 15, "O": 59, "Si": 13}, "structure": {"method": "A learned potential's quench, last relaxed in r²SCAN+rVV10 by our DFT code.", "cubic_cell_side_angstrom": 11.55, "positions_angstrom": {"B": [[0.17, 2.3, 5.44], [0.97, 8.13, 0.99], [9.98, 8.78, 1.3], [6.61, 9.56, 6.49], [10.08, 11.33, 1.57], [8.15, 7.69, 11.36], [10.64, 6.18, 3.41], [5.16, 2.45, 11.3], [11.34, 7.93, 8.29], [2.28, 7.95, 8.87], [4.83, 10.19, 6.36], [4.68, 2.87, 3.93]], "Ba": [[1.92, 5.03, 3.07], [1.02, 4.85, 7.2], [6.21, 0.77, 2.13], [2.39, 0.33, 1.51], [9.44, 11.37, 5.34], [5.1, 5.79, 10.9], [10.81, 2.44, 2.64], [2.88, 1.48, 5.88], [7.24, 8.34, 3.55], [4.75, 10.18, 10.15], [11.11, 10.5, 10.11], [7.7, 2.15, 9.64], [8.08, 4.77, 1.49], [2.08, 8.5, 5.9], [8.48, 6.91, 8.2]], "O": [[5.81, 10.29, 7.41], [9.88, 0.87, 8.54], [11.3, 8.65, 0.74], [11.11, 9.21, 5.15], [11.28, 6.99, 7.33], [1.93, 2.9, 1.63], [8.57, 3.16, 3.59], [10.64, 5.1, 2.7], [4.71, 3.17, 10.09], [2.19, 11.05, 10.3], [2.15, 4.66, 11.1], [9.14, 3.92, 10.77], [2.91, 6.02, 5.6], [7.19, 4.58, 8.38], [3.64, 1.13, 8.75], [11.1, 2.45, 6.71], [0.24, 7.1, 3.5], [5.29, 5.16, 6.65], [9.64, 6.89, 4.14], [6.0, 3.15, 3.66], [4.08, 8.06, 0.0], [1.24, 6.83, 0.59], [1.98, 8.89, 1.51], [2.08, 6.73, 9.58], [4.21, 10.23, 1.54], [3.44, 8.36, 8.45], [10.0, 9.0, 2.74], [3.97, 3.8, 4.74], [5.49, 2.67, 7.64], [0.78, 3.4, 4.93], [11.1, 3.23, 9.06], [7.31, 1.12, 4.83], [9.34, 0.25, 2.57], [5.21, 6.09, 4.21], [0.99, 1.04, 8.45], [7.72, 8.93, 10.84], [5.62, 9.41, 5.45], [7.46, 0.0, 11.14], [7.72, 6.57, 10.8], [7.84, 9.13, 6.46], [4.06, 1.73, 3.59], [6.26, 3.03, 0.31], [3.0, 3.5, 7.93], [4.07, 7.79, 2.7], [7.05, 9.92, 1.69], [11.24, 0.2, 1.07], [1.98, 2.09, 10.62], [6.36, 6.61, 1.92], [11.36, 5.52, 10.22], [11.51, 3.35, 0.11], [9.04, 7.74, 0.91], [7.31, 3.57, 5.93], [9.48, 10.16, 0.75], [0.2, 1.08, 4.86], [1.07, 8.6, 8.5], [3.61, 10.62, 6.21], [10.32, 8.38, 9.04], [4.57, 1.3, 0.07], [4.1, 5.25, 1.83]], "Si": [[10.68, 8.24, 4.0], [2.22, 0.9, 9.56], [10.66, 4.03, 10.44], [3.68, 8.73, 1.4], [11.09, 1.83, 8.21], [1.28, 6.0, 10.76], [7.37, 2.69, 4.53], [4.17, 2.71, 8.63], [4.33, 5.31, 5.35], [6.36, 4.02, 7.15], [4.93, 6.36, 2.59], [7.82, 10.21, 0.34], [1.59, 3.23, 0.13]]}}, "density": {"method": "The volume that VASP's r²SCAN+rVV10 gave after the learned potential's quench.", "known_error": "It was 4% from the measured density (root mean square) in 45 oxide glasses and dense films.", "g_per_cm3": 3.77}, "thermal_conductivity": {"method": "Calculated by the harmonic theory of Allen and Feldman, in r²SCAN+rVV10 without spin, by our plane-wave PAW DFT code. That relaxed the cell's atoms again at its volume, to 0.003 eV/Å, and found its force constants by perturbation theory, at 500 eV and Γ. They were interpolated to 4×4×4 wavevectors, with the long-ranged forces of the Born charges. A mode's diffusivity sums its couplings to the others by the heat flux, and we gave that sum's delta function a Gaussian's standard deviation of 1.3 meV, which is four spacings of the lower half of the modes. The modes have Bose–Einstein statistics, and the structure is frozen at every temperature. Anharmonicity, the long free paths of sound waves, any electrons' heat and a film's interfaces are left out.", "known_error": "It usually reads low, and it failed its check on films. For about 55 bulk oxide glasses at room temperature, it gave a median 0.8 of the measured value, and 0.65 to 1.1 for eight in ten. About a quarter of those were measured as diffusivities, which we multiplied by our own heat capacities. For 19 oxide and nitride films the median was 0.8 too, but that range was 0.5 to 1.6, and it predicted the changes between one laboratory's films no better than assuming none. In–Zn and In–Ga–Zn oxides read 0.45 to 0.75, and no oxide of Hf or Zr could be checked. Other temperatures are nearly unchecked, and the cold values can be much lower still, as Si₃N₄'s was at 100 K.", "at_300_k_w_per_m_k": 0.391, "along_x_y_and_z_at_300_k_w_per_m_k": [0.411, 0.407, 0.354], "by_temperature_w_per_m_k": {"100 K": 0.278, "150 K": 0.326, "200 K": 0.356, "250 K": 0.376, "300 K": 0.391, "400 K": 0.412, "500 K": 0.426, "600 K": 0.435}}, "dielectric_response": {"method": "Perturbation theory in r²SCAN+rVV10 by our DFT code, on a shifted 2×2×2 mesh, with the ions' part from the harmonic modes at Γ. One soft mode can dominate that part in a cell.", "known_error": "These weren't themselves checked against measurements. In 356 oxide cells both constants were a median 2% above those of a method in VASP, whose static constant erred by about 25% against measured oxides. That one was 1.6 to 1.8 times too high for five of nine films with much La or Zr, and only 0.4 to 0.6 of the four highest measured constants, those of Nb₂O₅, SrTa₂O₆, LaLuO₃ and a bismuth borate.", "electronic_dielectric_constant": 2.65, "static_dielectric_constant": 10.2, "mean_born_charges_e": {"B": 2.02, "Ba": 2.62, "O": -1.75, "Si": 3.04}}, "run_times": ["r²SCAN+rVV10 relaxation, perturbation theory with a field and Allen–Feldman sums in our DFT code (99 atoms): 491 s on 16 vCPUs (AMD EPYC)."]}